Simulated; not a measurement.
{"material": "amorphous SiO₂/largely crystalline HfO₂ with an oxide layer of P", "family": "dipole layers between amorphous silica and largely crystalline hafnia", "design": {"dopant": "P", "codopant": null, "share": 50}, "added_cations_1e14_per_cm2": {"P": 7.26}, "method": "Learned potentials made this structure. NEP89 quenched the two films, and PET-MAD relaxed them, and then, with every mass set to 25 u, melted the middle of the stack at 5000 K, held it at 3200 K for 4.5 ps, cooled it to 1400 K in 9 ps and then to 100 K, and relaxed it. r²SCAN at 500 eV (PAW, Γ point, dipole correction) then relaxed it for up to 12 steps, towards 0.12 eV/Å. Atoms tagged 0 stayed where the potentials put them, and those tagged 2 moved as one body. The undoped stacks' and crystalline oxides' values were calculated beforehand in the DFT code, with the same PAW files. A threshold shift is the vacuum step of a blank, which is the same stack with a layer of HfO₂, less this stack's. In trials with P alone, no chain of bonds joined the silica to the hafnia in 3 of 16 cells. The shift of such a cell is that of two separate faces with the oxide between them, and not of a bonded gate stack.", "check_against_measurements": "This method missed its check: for six elements, differences between mean shifts were 0.32 V off, where 0.25 was allowed and predicting no change gives 0.44. That supports a large change's direction, and not its size. The other quantities are unchecked. No measured shift was compared for P.", "limits": "There is no silicon channel, gate metal or fixed charge, and the layer was put at the interface by hand. The potentials have no explicit long-range electrostatics. PET-MAD's energies favour large dipoles more than r²SCAN's do, so it probably exaggerates differences between layers. The slab's free faces can set its gap. The melt's height is fixed by an assumed volume for each oxide, which the added thickness mostly repeats.", "note": "This is one small glass. Its step scatters from glass to glass by 0.6 to 1.2 V, depending on the layer, so only the mean of many is a prediction. A state's shares are as the DFT code divides it among the atoms, and another division would give other shares.", "zero_of_the_shifts": "The blank only adds HfO₂ to HfO₂, which should shift nothing, yet its vacuum step lies 0.26 ± 0.05 V from that of the stack with no layer, for an unknown cause. So the zero of these shifts is unsure by about that much, and those from the blank were mostly more negative than the measured ones.", "threshold_shift_of_all_cells_V": {"mean": -0.386, "standard_error": 0.126, "cells": 123, "mean_from_the_stack_with_no_layer": -0.117}, "r2SCAN": {"vacuum_step_hafnia_less_silica_eV": -1.542, "slab_gap_eV": 4.396, "highest_filled_state_shares": {"Si": 0.0, "O": 0.96, "Hf": 0.04, "P": 0.0}, "lowest_empty_state_shares": {"Si": 0.0, "O": 0.39, "Hf": 0.61, "P": 0.0}, "threshold_shift_V": -0.37, "largest_force_left_eV_per_angstrom": 0.114, "dopants": {"P": {"effective_coordination_number": 3.92, "oxygen_bond_angstrom": 1.531, "share_of_its_oxygens_on_Si": 0.24, "share_of_its_oxygens_on_Hf": 0.62}}, "Si_O_Si_bridges": 45, "oxygens_on_one_Si": 7, "O_O_bonds": 0}, "structure_from_the_learned_potentials": {"cell_angstrom": [10.5, 10.5, 30.0], "elements": "Si Si O O O O Si Si O Si Si Si O O Si O O O O O Si Si Si O Si Si O O Si Si O Si O O O O O Si Si O O O O O O O O O O O Si O Si O O O Si O O O Si O O O O O O O O Si Si O O O O O O O O Hf Hf O Hf Hf O O Hf O O Hf Hf O O O Hf O O O O O O O Hf O O Hf Hf Hf Hf O O Hf Hf O O O Hf Hf O O O O O O Hf O O Hf Hf O O O O Hf O O Hf O O O Hf O Hf O O O O P O O O O P O O O P O P O O P O O O P O O O P O P", "tags": "0101000101110111110101010110000011101111000110111011010110100001100110101222221122222221122112121212111111122221122122211121221212122111112211111111111111111111111111111111", "positions_angstrom": [[0.085, 1.847, 6.124], [0.056, 8.502, 9.429], [5.733, 1.923, 8.786], [7.516, 4.336, 12.963], [9.48, 2.924, 5.493], [9.494, 8.159, 6.064], [8.336, 3.964, 6.12], [1.624, 9.326, 11.817], [6.788, 7.422, 5.834], [3.935, 4.038, 11.175], [6.899, 0.928, 9.308], [3.648, 1.24, 12.821], [6.843, 3.628, 5.545], [3.129, 5.476, 10.71], [2.971, 7.024, 10.27], [9.962, 3.969, 9.587], [5.597, 4.168, 11.104], [10.078, 6.688, 14.356], [8.656, 5.58, 6.015], [3.389, 6.517, 14.76], [0.212, 9.227, 6.415], [0.026, 5.427, 13.427], [4.4, 2.756, 8.391], [9.743, 4.184, 14.137], [8.275, 7.118, 6.496], [7.719, 8.615, 9.068], [1.031, 9.432, 10.336], [4.267, 8.167, 5.052], [3.259, 9.254, 5.803], [3.869, 7.798, 8.171], [1.657, 8.867, 5.692], [5.261, 3.991, 5.806], [8.012, 10.486, 12.989], [8.021, 5.356, 10.556], [10.24, 5.434, 11.868], [4.216, 2.88, 5.181], [2.384, 7.853, 11.602], [6.482, 0.047, 12.359], [6.835, 5.036, 11.628], [3.672, 3.31, 9.689], [1.594, 2.156, 5.575], [10.28, 0.24, 5.928], [2.362, 7.375, 8.599], [4.387, 7.711, 9.73], [2.694, 10.491, 12.289], [8.092, 7.309, 8.116], [8.372, 1.636, 9.289], [9.014, 2.316, 12.594], [6.595, 0.555, 10.845], [3.715, 9.208, 7.373], [9.138, 9.3, 13.087], [8.463, 8.034, 12.308], [5.203, 6.975, 5.732], [6.851, 7.992, 10.24], [8.313, 3.641, 7.7], [6.29, 6.429, 12.221], [6.894, 7.852, 11.831], [0.012, 2.103, 7.725], [10.327, 6.829, 9.718], [4.516, 6.73, 7.171], [3.172, 1.799, 5.852], [5.078, 5.465, 5.106], [3.427, 1.845, 7.463], [0.24, 9.427, 12.746], [9.094, 9.13, 9.722], [3.462, 0.288, 5.295], [4.916, 3.97, 7.418], [5.24, 0.887, 13.008], [6.992, 9.978, 8.49], [9.313, 2.744, 8.594], [9.654, 5.406, 10.33], [0.502, 9.185, 8.033], [0.659, 10.192, 17.256], [4.32, 4.255, 23.135], [1.844, 2.5, 24.892], [4.653, 6.005, 24.946], [9.902, 2.498, 24.947], [1.844, 6.002, 24.893], [4.214, 10.074, 18.885], [7.537, 0.737, 20.601], [3.21, 9.502, 23.419], [7.093, 9.503, 24.891], [5.798, 7.751, 24.521], [0.546, 4.247, 24.522], [4.32, 0.753, 23.136], [1.792, 7.752, 22.934], [0.545, 7.748, 24.521], [2.916, 8.187, 16.509], [3.298, 9.714, 21.224], [0.548, 0.748, 24.522], [8.461, 9.501, 23.419], [6.973, 0.899, 15.902], [1.283, 3.379, 18.554], [9.572, 0.749, 23.134], [9.347, 4.215, 20.838], [7.043, 7.748, 22.934], [9.126, 7.367, 16.689], [1.844, 9.5, 24.892], [0.462, 5.556, 20.542], [7.094, 6.003, 24.894], [3.37, 2.864, 21.327], [0.475, 9.139, 21.089], [4.885, 4.382, 20.82], [6.27, 3.455, 19.538], [2.994, 5.807, 21.269], [2.844, 3.865, 17.399], [1.936, 4.038, 20.545], [3.209, 6.004, 23.42], [5.795, 0.751, 24.522], [4.652, 9.501, 24.946], [7.09, 2.5, 24.891], [5.684, 0.143, 17.364], [1.405, 7.363, 20.86], [9.903, 5.999, 24.944], [1.793, 4.251, 22.936], [0.408, 2.829, 21.072], [8.459, 2.498, 23.42], [8.46, 5.999, 23.419], [4.65, 2.504, 24.948], [5.428, 0.637, 20.783], [6.99, 0.556, 18.707], [1.756, 0.674, 19.336], [9.57, 4.247, 23.136], [8.26, 2.532, 21.335], [3.21, 2.503, 23.419], [7.042, 0.75, 22.935], [6.814, 5.228, 17.812], [5.795, 4.252, 24.523], [2.308, 9.476, 17.998], [7.04, 4.252, 22.936], [3.668, 4.291, 19.169], [1.793, 0.753, 22.934], [9.571, 7.75, 23.132], [7.109, 7.54, 20.761], [7.54, 7.614, 18.885], [6.149, 8.933, 16.788], [0.701, 0.559, 20.999], [9.645, 0.906, 19.667], [4.321, 7.753, 23.133], [9.902, 9.498, 24.946], [6.961, 7.166, 17.09], [8.452, 5.964, 21.316], [0.274, 1.424, 18.052], [5.778, 6.029, 20.842], [7.079, 2.914, 17.235], [3.178, 1.479, 14.413], [8.662, 3.923, 18.93], [3.068, 5.098, 14.113], [3.558, 0.077, 16.458], [9.275, 1.874, 16.629], [9.14, 8.904, 14.695], [8.084, 9.459, 21.272], [4.595, 9.917, 20.423], [7.551, 6.909, 14.965], [2.056, 7.927, 19.15], [4.896, 6.573, 16.759], [7.866, 2.075, 16.161], [5.978, 9.008, 12.478], [8.57, 3.348, 13.509], [3.971, 4.84, 12.954], [5.426, 8.66, 20.518], [7.211, 3.943, 18.439], [3.092, 4.105, 15.238], [7.81, 2.932, 14.859], [4.283, 2.353, 16.679], [8.965, 7.435, 15.188], [3.448, 2.618, 12.019], [1.609, 5.258, 13.599], [1.888, 2.039, 16.495], [3.468, 6.802, 16.35], [2.516, 5.817, 17.049], [3.219, 1.479, 15.945]]}, "structure_after_r2SCAN": {"cell_angstrom": [10.5, 10.5, 30.0], "elements": "Si Si O O O O Si Si O Si Si Si O O Si O O O O O Si Si Si O Si Si O O Si Si O Si O O O O O Si Si O O O O O O O O O O O Si O Si O O O Si O O O Si O O O O O O O O Si Si O O O O O O O O Hf Hf O Hf Hf O O Hf O O Hf Hf O O O Hf O O O O O O O Hf O O Hf Hf Hf Hf O O Hf Hf O O O Hf Hf O O O O O O Hf O O Hf Hf O O O O Hf O O Hf O O O Hf O Hf O O O O P O O O O P O O O P O P O O P O O O P O O O P O P", "tags": "0101000101110111110101010110000011101111000110111011010110100001100110101222221122222221122112121212111111122221122122211121221212122111112211111111111111111111111111111111", "positions_angstrom": [[0.085, 1.847, 6.124], [0.067, 8.484, 9.41], [5.733, 1.923, 8.786], [7.636, 3.914, 12.647], [9.48, 2.924, 5.493], [9.494, 8.159, 6.064], [8.336, 3.964, 6.12], [1.7, 9.303, 11.764], [6.788, 7.422, 5.834], [3.991, 4.027, 11.136], [6.896, 0.907, 9.287], [3.766, 1.156, 12.723], [6.843, 3.628, 5.545], [3.158, 5.464, 10.672], [2.997, 7.005, 10.244], [10.019, 3.943, 9.559], [5.643, 4.208, 10.972], [10.376, 6.775, 14.244], [8.656, 5.58, 6.015], [3.456, 6.334, 14.664], [0.212, 9.227, 6.415], [0.116, 5.438, 13.342], [4.4, 2.756, 8.391], [9.643, 4.362, 14.095], [8.275, 7.118, 6.496], [7.726, 8.591, 9.088], [1.059, 9.393, 10.31], [4.267, 8.167, 5.052], [3.259, 9.254, 5.803], [3.869, 7.798, 8.171], [1.657, 8.867, 5.692], [5.261, 3.991, 5.806], [8.134, 10.503, 12.886], [8.086, 5.343, 10.45], [10.3, 5.446, 11.792], [4.216, 2.88, 5.181], [2.408, 7.809, 11.58], [6.573, -0.036, 12.327], [6.948, 4.933, 11.534], [3.651, 3.301, 9.672], [1.594, 2.156, 5.575], [10.28, 0.24, 5.928], [2.362, 7.375, 8.599], [4.408, 7.718, 9.718], [2.824, 10.433, 12.144], [8.092, 7.309, 8.116], [8.361, 1.637, 9.286], [9.585, 2.255, 12.7], [6.602, 0.485, 10.814], [3.715, 9.208, 7.373], [9.261, 9.322, 13.031], [8.623, 8.023, 12.274], [5.203, 6.975, 5.732], [6.902, 7.926, 10.279], [8.313, 3.641, 7.7], [6.559, 6.297, 12.308], [7.05, 7.758, 11.864], [0.012, 2.103, 7.725], [10.364, 6.812, 9.645], [4.516, 6.73, 7.171], [3.172, 1.799, 5.852], [5.078, 5.465, 5.106], [3.427, 1.845, 7.463], [0.361, 9.467, 12.73], [9.107, 9.106, 9.731], [3.462, 0.288, 5.295], [4.916, 3.97, 7.418], [5.342, 0.793, 12.991], [6.996, 9.944, 8.492], [9.313, 2.744, 8.594], [9.714, 5.397, 10.258], [0.502, 9.185, 8.033], [0.853, 9.931, 17.083], [4.52, 3.944, 22.943], [2.044, 2.189, 24.701], [4.853, 5.694, 24.754], [10.103, 2.186, 24.755], [2.044, 5.691, 24.701], [4.412, 9.841, 18.712], [7.766, 0.418, 20.398], [3.41, 9.19, 23.228], [7.293, 9.192, 24.699], [5.998, 7.44, 24.329], [0.746, 3.936, 24.33], [4.52, 0.442, 22.944], [1.993, 7.441, 22.742], [0.746, 7.437, 24.329], [3.254, 7.97, 16.447], [3.514, 9.446, 21.035], [0.749, 0.437, 24.33], [8.661, 9.19, 23.227], [7.158, 0.621, 15.674], [1.433, 3.135, 18.405], [9.773, 0.438, 22.943], [9.534, 3.905, 20.64], [7.243, 7.437, 22.742], [9.361, 7.32, 16.585], [2.044, 9.189, 24.701], [0.65, 5.259, 20.376], [7.294, 5.692, 24.702], [3.568, 2.563, 21.142], [0.688, 8.851, 20.932], [5.083, 4.096, 20.634], [6.496, 3.281, 19.314], [3.19, 5.51, 21.085], [2.988, 3.632, 17.256], [2.126, 3.739, 20.384], [3.409, 5.693, 23.228], [5.996, 0.44, 24.33], [4.852, 9.19, 24.754], [7.291, 2.189, 24.699], [5.877, -0.124, 17.165], [1.587, 7.064, 20.676], [10.104, 5.688, 24.752], [1.993, 3.94, 22.744], [0.601, 2.521, 20.902], [8.66, 2.187, 23.229], [8.66, 5.688, 23.227], [4.85, 2.193, 24.756], [5.652, 0.371, 20.606], [7.191, 0.215, 18.515], [1.94, 0.424, 19.16], [9.77, 3.936, 22.944], [8.446, 2.231, 21.139], [3.41, 2.192, 23.227], [7.243, 0.439, 22.743], [7.17, 4.922, 17.469], [5.995, 3.941, 24.331], [2.5, 9.236, 17.866], [7.24, 3.941, 22.745], [3.855, 3.999, 19.0], [1.993, 0.442, 22.743], [9.771, 7.439, 22.94], [7.294, 7.239, 20.578], [7.71, 7.28, 18.702], [6.286, 8.646, 16.636], [0.901, 0.271, 20.829], [9.828, 0.594, 19.502], [4.522, 7.442, 22.941], [10.103, 9.187, 24.754], [7.173, 6.909, 16.888], [8.631, 5.647, 21.118], [0.437, 1.149, 17.871], [5.946, 5.752, 20.686], [7.254, 2.558, 17.082], [3.242, 1.3, 14.296], [8.904, 3.586, 18.708], [3.123, 4.934, 14.006], [3.746, -0.136, 16.294], [9.458, 1.593, 16.41], [9.255, 8.916, 14.641], [8.286, 9.141, 21.082], [4.812, 9.66, 20.236], [7.844, 6.794, 14.817], [2.225, 7.667, 18.98], [5.125, 6.228, 16.548], [8.046, 1.798, 15.951], [6.14, 8.912, 12.532], [8.79, 3.235, 13.411], [4.041, 4.756, 12.841], [5.637, 8.399, 20.318], [7.46, 3.665, 18.202], [3.169, 3.904, 15.091], [7.972, 2.728, 14.702], [4.431, 2.159, 16.506], [9.206, 7.426, 15.092], [3.598, 2.546, 11.963], [1.665, 5.048, 13.494], [2.042, 1.787, 16.391], [3.689, 6.554, 16.247], [2.727, 5.608, 16.976], [3.369, 1.261, 15.812]]}, "run_times": ["melt and quench of 2 cells with the learned potential PET-MAD, 64 runs (172 atoms): 2,562 to 6,478 s each on 4 vCPUs (AMD EPYC, Intel Xeon).", "r²SCAN relaxation, 127 runs (172 atoms): 106 to 929 s each on 16 vCPUs (AMD EPYC, Intel Xeon).", "HSE06 single point, 4 runs (172 atoms): 365 to 768 s each on 16 vCPUs (AMD EPYC, Intel Xeon)."]}